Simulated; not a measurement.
{"formula": "CsLu7S11", "space_group": "Cmce", "property": "relaxed structure and ground state", "method": {"name": "LAK", "program": "VASP 6.6.1", "in_general": "The crystal is relaxed with density functional theory in VASP, a plane-wave PAW code, using LAK, a meta-GGA functional, with spin. DFT starts from a learned potential's guess (PET-MAD or PET-OMat) where that lies near the starting structure, and from the starting structure too where the guess goes far. A few collinear magnetic orders are tried wherever a moment survives, and the relaxation keeps the starting symmetry unless such an order lowers it. All this is at 0 K, for perfectly ordered crystals, without zero-point energy, spin–orbit coupling, a Hubbard U or long-range dispersion forces. VASP gives the energies, forces and stresses, and our own optimiser moves the atoms and the cell, with the stress corrected for the finite cutoff."}, "structure": {"cell": {"a": 15.393, "b": 13.479, "c": 18.933}, "sites": [["Cs", "8f", 0, 0.0899, 0.0907], ["Lu", "8c", 0.25, 0.25, 0], ["Lu", "8d", 0.3775, 0, 0], ["Lu", "8f", 0, 0.0976, 0.6756], ["Lu", "16g", 0.1275, 0.1746, 0.3262], ["Lu", "16g", 0.2428, 0.0788, 0.8409], ["S", "8e", 0.25, 0.2638, 0.25], ["S", "8f", 0, 0.0722, 0.4089], ["S", "8f", 0, 0.2374, 0.2468], ["S", "16g", 0.1274, 0.1598, 0.5826], ["S", "16g", 0.1291, 0.1735, 0.9161], ["S", "16g", 0.1298, 0.0026, 0.7444], ["S", "16g", 0.2426, 0.0864, 0.4175]], "relaxed_in": "LAK", "starting_structure": "a measured one from the Crystallography Open Database", "before_relaxation": {"space_group": "Cmce", "cell": {"a": 15.228, "b": 13.357, "c": 18.777}, "sites": [["Cs", "8f", 0, 0.0896, 0.0911], ["Lu", "8c", 0.25, 0.25, 0], ["Lu", "8d", 0.3768, 0, 0], ["Lu", "8f", 0, 0.0969, 0.6758], ["Lu", "16g", 0.1271, 0.1743, 0.3265], ["Lu", "16g", 0.2432, 0.0795, 0.8411], ["S", "8e", 0.25, 0.2638, 0.25], ["S", "8f", 0, 0.0742, 0.4089], ["S", "8f", 0, 0.2363, 0.246], ["S", "16g", 0.1264, 0.1603, 0.5821], ["S", "16g", 0.1277, 0.1727, 0.9165], ["S", "16g", 0.1295, 0.0023, 0.7449], ["S", "16g", 0.2438, 0.0862, 0.4177]]}}, "values": {"volume_Å3_per_atom": 25.85, "density_g_per_cm3": 5.78, "formation_energy_eV_per_atom": -2.281, "band_gap_eV": 2.62, "least_direct_gap_eV": 2.67, "magnetic_order": "none"}, "measured": ["Measured at an unlisted temperature: a = 15.228 Å, b = 13.357 Å and c = 18.777 Å (Lin et al., Inorganic Chemistry, 2012; COD 4328906). The relaxed volume is 2.9% larger. In the measured cell, the relaxed fractional coordinates put every atom within 0.03 Å of its measured place."], "notes_on_the_results": {"notes": ["Relaxed CsLu₇S₁₁: space group Cmce, 76 atoms in the primitive cell, 25.85 Å³ per atom, 5.78 g/cm³", "Neighbours: Cs has 11 S at 3.56 to 4.07 Å. Lu1, Lu2, Lu4 and Lu5 have 6 S at 2.59 to 2.87 Å [LuS₆ octahedron, angles 82 to 100°]. Lu3 has 6 S at 2.60 to 2.79 Å [LuS₆ octahedron, angles 83 to 99°]. S1 has 4 Lu (2 at 2.66 and 2 at 2.73 Å). S2 has 5 Lu (2 at 2.73, 1 at 2.79 and 2 at 2.87 Å). S3 has 3 Lu (1 at 2.60 and 2 at 2.61 Å) and 1 Cs at 3.56 Å. S4 and S6 have 4 Lu at 2.66 to 2.77 Å and 1 Cs at 3.91 Å. S5 has 3 Lu (1 at 2.59, 1 at 2.65 and 1 at 2.66 Å) and 2 Cs at 4.02 and 4.07 Å. S7 has 4 Lu at 2.67 to 2.75 Å and 1 Cs at 3.97 Å. The shortest Lu–Lu distance is 3.45 Å.", "Formation energy: −2.281 eV per atom, from bcc Cs (space group Im-3m), hcp Lu (space group P6_3/mmc, ferromagnetic in LAK, unlike the real metal) and orthorhombic S₈ (space group Fddd).", "Magnetism: no moments survive from a start with parallel spins.", "Band gap (LAK): 2.62 eV, indirect, from Γ to the zone-boundary point k = (1, 0, 0). The least direct gap is 2.67 eV, at the zone-boundary point k = (1, 0, 0). Here k is in the reciprocal axes of the conventional cell."]}, "run_times": {"this_calculation": ["The learned potential PET-MAD, first guess at the structure, which DFT may not use (76 atoms): 10 s on 4 vCPUs (Intel Xeon).", "VASP, LAK single point, 2 runs (76 atoms): 45 min (4 k-points, spin-polarised, light settings) and 1.7 h (16 k-points) on 16 vCPUs.", "The learned potential PET-OMat, finite-difference Hessian to precondition DFT's relaxation (76 atoms): 22 s on 4 vCPUs (AMD EPYC).", "VASP, LAK relaxation (76 atoms, 4 k-points, 6 steps): 1.9 h on 32 vCPUs (Intel Xeon).", "VASP, LAK single point with band energies (76 atoms, 8 k-points, bands at 20 k-points): 77 min on 32 vCPUs (AMD EPYC).", "Together these used 142 vCPU-hours."]}}